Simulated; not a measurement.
{"formula": "Sr2NiRh3As4", "space_group": "P-4m2", "property": "orbital make-up of the electronic states", "method": {"name": "r²SCAN, with Löwdin's projections of the states", "program": "our DFT code", "known_error": "In our tests on 61 crystals, our DFT code and VASP agreed within 0.05 eV on a centre and 1 point on a share nine times in ten, but another choice of orbitals often changes a share by 10 to 60% of itself, and typically moves a centre by 0.1 eV, or by 0.3 for an early metal's d and 0.7 for a metal's p."}, "notes": ["Our DFT code projects the states on free atoms' orbitals, made orthogonal by Löwdin's method, and our own script averages over energy, so counts and shares are approximate.", "A shell's centre is the mean energy of the middle 80% of its filled states, over all its element's atoms, and its marks are the means around their 10% and 90% points. Its count includes its share of the bonds, so a formally empty shell has one too.", "Energies are from the Fermi level, and states are counted down to −12 eV, or −17 for As 4s and As 4p. A shell may have gaps between its marks, so its centre is a mean and needn't be a level. Weight in a distant band can pull a mark far out, and the centre too.", "Densities of states are of both spins, and are converged to about 5%, except beside narrow peaks and in dips. Those at the Fermi level are averaged over about 0.1 eV, so beside a steep edge they take in its tail.", "The rest of the states lies in shells that aren't named, such as most elements' outer s, or in no orbital, as between the atoms. Most metals' empty p shells aren't projected on, so their neighbours' counts and shares take in part of that weight.", "The empty d shell of Sr is projected on for the shares, and not for the counts.", "The d shell of Sr is wide enough to take in part of the neighbours' states, so its weight at the Fermi level can be too high."], "values": {"filled_shells": {"Ni 3d": {"electrons_per_atom": 9.0, "centre_eV": -1.73, "lower_mark_eV": -3.2, "upper_mark_eV": -0.6}, "Rh 4d": {"electrons_per_atom": 8.4, "centre_eV": -2.74, "lower_mark_eV": -5.0, "upper_mark_eV": -0.9}, "As 4s": {"electrons_per_atom": 1.7, "centre_eV": -11.71, "lower_mark_eV": -12.6, "upper_mark_eV": -7.1}, "As 4p": {"electrons_per_atom": 3.7, "centre_eV": -3.96, "lower_mark_eV": -5.8, "upper_mark_eV": -0.8}}, "states_at_the_fermi_level_per_eV_per_atom": 0.61, "mean_states_per_eV_per_atom_in_ranges_from_the_fermi_level": {"−1.5 to 0 eV": 0.73, "−0.3 to 0 eV": 0.67, "0 to 0.3 eV": 0.57, "0 to 1.5 eV": 0.4}, "shares_at_the_fermi_level_percent": {"Rh 4d": 36, "As 4p": 28, "Ni 3d": 15, "Sr 4d": 12, "As 4s": 4, "the rest": 5}, "states_at_the_fermi_level_per_eV_per_atom_of_its_element": {"Sr 4d": 0.37, "Ni 3d": 0.91, "Rh 4d": 0.73, "As 4s": 0.056, "As 4p": 0.42}}, "structure": {"cell": {"a": 4.369, "c": 9.74}, "sites": [["Sr", "2g", 0, 0.5, 0.2524], ["Ni", "1a", 0, 0, 0], ["Rh", "1b", 0.5, 0.5, 0], ["Rh", "2g", 0, 0.5, 0.6178], ["As", "1c", 0.5, 0.5, 0.5], ["As", "1d", 0, 0, 0.5], ["As", "2g", 0, 0.5, 0.8776]], "relaxed_in": "r²SCAN", "starting_structure": "a calculated one from the Alexandria database"}, "ground_state": {"method": "r²SCAN", "program": "our DFT code", "energy_above_hull_meV_per_atom": 69, "magnetic_order": "none"}, "notes_on_the_results": {"notes": ["Within 1.5 eV of the Fermi level the density of states, per eV and atom and averaged over about 0.1 eV, is highest (1.25) at the lower end of that range. Within 1.5 eV of the Fermi level it is lowest (0.24) at +1.35 eV."]}, "run_times": {"this_property": ["Our DFT code, r²SCAN single point with density of states, 2 runs (10 atoms, 256 k-points, 1,575-point k-mesh for the density of states): 29 to 30 s each on 16 vCPUs (AMD EPYC).", "Of these, the runs added for the analysis of the shells (methods run: r²SCAN) used 7.7 vCPU-minutes.", "Of these, the runs added for the analysis of the Fermi level (methods run: r²SCAN) used 8.0 vCPU-minutes.", "A calculation may also rest on runs that weren't added for it."]}}